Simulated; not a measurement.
{"film": "amorphous In–Hf oxide (In:Hf = 5:1)", "defect": "one added H", "series": "Added H atoms in amorphous In–Hf oxide (In:Hf = 5:1), from site to site", "method": "Plane-wave PAW DFT in our DFT code, at the one k-point (¼, ¼, ¼) and at the film's own fixed lattice. r²SCAN found the structures, with the middle of a smooth cutoff at 330 eV in the searches and then at 540 eV. HSE06, DD-PBE0 and HISS are single points at those structures, at 510 eV. DD-PBE0 has 1/ε∞ = 0.243 of exact exchange, by the film's calculated ε∞, and HISS is a double range-separated hybrid. An even number of electrons was relaxed without spin, and then tested for a lower magnetic state in r²SCAN, but in the hybrids only at saddles with a narrow gap. \"HSE06, relaxed\" is no single point, but has each structure converged again in HSE06. At each charge DFT relaxed starting structures about the site, and for a full shell that stayed there a learned potential proposed more. The lowest form at the site was taken, which needn't be the lowest in the cell. Where hops were searched, it then settled, step by step, into any lower minimum that it reaches with its electrons kept, either over less than 0.2 eV or, if that minimum is no hop away, by a way no higher than its lowest hop. Values are for the settled form unless they say otherwise. H was searched throughout one sphere, of radius 3.5 Å about an O, so its forms lie at different places. At +1 it's a hydroxyl. At −1 it was searched as H⁻ on metal, and separately as a hydroxyl beside two electrons that metals trap within 4.2 Å of the H, and a level takes the lower of those in each method unless it says otherwise. That second search mostly began by drawing two metals together as the O between them made way, or by making room for a lone pair on any Sn, Sb or Ge. It had no learned potential, hops or settling, so how fast its form arises is unknown, and charge 0 wasn't started from it. A formation energy has the Fermi level at the conduction edge, counts O from ½O₂ and H from ½H₂ at rest, and has Kumagai and Oba's correction for a charge's images. A level (q/q′) is the Fermi level at which those charges tie. Levels are counted from the same method's conduction edge in the perfect cell, with its atoms at rest, so a negative one is in the gap and a positive one in the band. That edge is at Γ, from a 2×2×2 mesh. Electrons that spread over more than a quarter of the atoms are the band's, and give no value. Atoms' shares and charges, lengths and harmonic wavenumbers are r²SCAN's. A free energy adds the ideal gas and three modes for each atom that comes or goes, and no other change in the film's vibrations or edges. To see whether the glass itself had relaxed, each full shell's form was undone, with any missing O put back in the best of up to 25 holes. A form one hop away wasn't, and may include such a gain. It's the end of one of the lowest few hops, and others may end lower. A metal counts as bonded to O and to H within 2.65 and 2.45 Å for In and 2.75 and 2.45 Å for Hf. A bond to O is broken or made if it passes that by 0.15 Å on both sides. Coordinates are in Å from the O, the vacant site, the H or the middle of two H.", "film's_making": "The film is modelled by 6 cubic and periodic cells of 155 atoms, with no surface and no hydrogen of their own. They're fully oxidised (In at +3, Hf at +4), so no cation dopes them, and they have no carriers. A learned potential cooled each from a melt, at 30 K/ps from 1,900 to 700 K, at no pressure. Its cations began mixed at random, and cells so small can't show whether they would separate. 5 more of this film's cells were dropped for beginning to crystallise. r²SCAN relaxed the cells to zero pressure, though a cube keeps a shear stress, mostly of 1 to 2 GPa, and aged them: it put a vacancy (neutral, and +2) or a proton at each O, or a hydride beside each metal atom, relaxed, undid that and relaxed again, and kept forms that were over 0.04 eV lower with no O–O or metal–metal bond. A wider search can still find lower ones. A sputtered or ALD film isn't made so, and its structure may differ.", "known_errors": "A random sample of defects was repeated, across some tens of amorphous oxides of In or Sn with various other cations. At the same structures, 34 r²SCAN levels differed in VASP by 0.03 eV, and 70 formation energies by 0.05 (root mean squares; 2 and 4% of the gap). From each method's conduction edge, 136 levels lay on average 0.53 eV higher in r²SCAN than in the RPA with G₀W₀'s edge, and 0.38 higher in HSE06 (20 and 14% of G₀W₀'s gap). DD-PBE0's and HISS's differed from the RPA's by 2 and 4% of it (root mean squares), though their gaps are 19 and 23% wider. None of those was a one-electron level, or that of a hydroxyl's own search. At 16 sites in ten oxides with other cations than In, Ga and Zn, about 50% more starts were added to r²SCAN's search for a hydroxyl at −1. Fourteen kept their energy within 0.05 eV. One came out 0.09 eV higher, and one 0.74 lower, which lowers its level by about a third of r²SCAN's gap. The following tests are of the same methods in amorphous In–Ga–Zn oxides. At 34 sites r²SCAN's search was repeated with twice the effort and another seed. Of their 60 forms, 49 kept their energy within 0.05 eV. Seven came out lower, by up to 0.4 eV (about 30% of r²SCAN's gap), and four higher, by up to 0.75. Forms in five compositions were relaxed again in cells eight times as large, in r²SCAN at the lower cutoff and with no new search. Some bare vacancies then gave their electrons to the band, and fell by 0.4 to 1.5 eV (30% of r²SCAN's gap or more), so the small cell can hold forms that a film wouldn't. They were all three neutral ones whose filled level lay within 0.3 eV of the conduction edge, three of 13 from there to 0.7, and seven of nine at +1 within 0.6, but none of 13 deeper forms. With electrons kept at the defect, 39 levels moved by 0.05 eV (root mean square; 4% of that gap), and 81 formation energies by 0.06, but 20 others, in which more than five atoms move over 0.5 Å, by 0.18 (15%). Those tests were made before the hydroxyl was searched at −1. With about twice the starts its energy stayed within 0.05 eV at 17 of 24 sites, fell at six, by up to 0.3 eV (about 25% of r²SCAN's gap), and rose at one, by 0.4. A site then also starts from the whole cell's other minima, which lowered about one in eight, by a median of 0.3 eV and up to 1.2. Others may be missed by as much. In cells eight times as large, 20 forms with two electrons trapped beside one H were relaxed again too. Five of the nine whose filled level lay over r²SCAN's conduction edge or within 0.3 eV of it gave them to the band, but none of 11 deeper ones. With their electrons kept, their levels moved by 0.05 eV (root mean square; 3% of r²SCAN's gap). With the hydroxyl, 13 r²SCAN levels differed in VASP by 0.02 eV (2% of the gap), and 11 lay on average 0.57 eV over the RPA's, HSE06's 0.36 over, DD-PBE0's 0.04 under and HISS's 0.06 over (19, 12, 1 and 2% of G₀W₀'s gap). The correction for images puts its whole charge at the H, which by a model of two point charges lowers its level by about 0.02 eV.", "lab_check": "Nothing that this method gives for defects in this film has been checked against measurements. Against six measured amorphous oxides with Sn or Mg, HSE06's gaps were on average 31% too narrow, and HISS's and DD-PBE0's 12 and 15% off (root mean squares). What follows is of the same method in oxides of In, Ga and Zn alone. We found no measured thermodynamic level or formation energy of this defect in an amorphous film, so those and their trends with composition are unchecked. r²SCAN and HSE06 make H a shallow donor in crystalline ZnO, In₂O₃ and β-Ga₂O₃, as H or muonium is observed to be, while DD-PBE0 and HISS put its (+1/−1) level 0.3 eV under β-Ga₂O₃'s conduction edge. In dense amorphous InGaZnO₄ each method makes the lowest H⁺ stabler than the lowest H⁻ up to the conduction edge, in all eight cells, and in HSE06 no neutral atom was stable at any of 58 sites, as measured carriers and muons imply. A hydroxyl beside two trapped electrons, which was searched after that check, is stabler than the cell's lowest H⁺ at the edge in one of them in DD-PBE0 and HISS, and in none in r²SCAN or HSE06. With no bar set, H⁻'s filled level there (at the 50 or so sites where it stood out from the valence band) was on average 27% shallower in HSE06 than a measured state that grows with H but may be OH's, and 3 to 6% deeper in HISS and DD-PBE0. Five of hydrogen's harmonic wavenumbers in crystalline ZnO and In₂O₃ were 5.3% from measured ones in r²SCAN (root mean square, with the stretches' anharmonicity taken out), which just misses our bar of 5%. HSE06's gap of amorphous InGaZnO₄ is 21% under measured ones, and DD-PBE0's and HISS's are 8 to 9% over.", "cell": {"atoms": "In50 Hf10 O95", "side_Å": 12.62, "film's_density_g/cm³": 7.47}, "site": "cell 3, site 75, an O that was chosen at random, apart from its cell's others", "cell's_gap_eV": {"r²SCAN": 1.57, "HSE06": 2.5, "DD-PBE0": 3.13, "HISS": 3.4, "HSE06, relaxed": 2.55}, "calculated_static_permittivity_in_the_correction": 18.2, "charges": [{"charge": "+1", "starting_structures": "58, of which 12 went to another place or bonding", "hydrogen_is": "a hydroxyl", "hydrogen": [{"nearest_O_Å": 1.031, "next_O_Å": 1.44, "between_those_O_Å": 2.47, "nearest_O's_metals": "In at 2.14 Å (5 O), In at 2.18 Å (6 O), In at 2.59 Å (6 O)", "Bader_charge_e": 0.62}], "from_the_chosen_site_Å": 2.67, "film's_change": {"furthest_move": "In by 0.63 Å", "move_over_0.5_Å": "1 In", "bonds_broken": "1 In–O"}, "atoms_within_3.5_Å_xyz": "H 0.00 0.00 0.00; O 0.93 0.28 0.35; O -1.33 -0.34 -0.45; In -1.51 -1.04 1.55; In 1.12 1.87 -1.07; O 0.85 -2.14 -1.35; In 1.82 -2.14 0.56; In -1.12 -1.81 -1.94; In 1.32 1.25 2.27; O -0.01 -2.46 1.58; In -2.46 1.28 -1.22; O -1.80 2.53 0.42; O -0.70 1.87 -2.44; O 0.06 -0.13 3.41; O 2.26 0.80 -2.45", "H's_wavenumbers_cm⁻¹": [2414, 1361, 1064], "formation_energy_eV": {"r²SCAN": -0.71, "HSE06": -0.66, "DD-PBE0": -0.37, "HISS": -0.39, "HSE06, relaxed": -0.62}, "of_which_the_images'_correction_in_r²SCAN_eV": 0.07, "to_add_for_a_free_energy_eV": {"for its H, against 0.05 bar of H₂": {"250 °C": 0.55}}}, {"charge": "0", "searched_without": "any start from the hydroxyl beside trapped electrons, which with one electron may be a form too, and the lowest", "starting_structures": "2, of which 1 trapped their charge elsewhere in the film and 1 gave electrons to the conduction band", "no_form": "r²SCAN found none here, and the hybrids weren't tried."}, {"charge": "−1", "searched_as": "H⁻ on metal", "starting_structures": "45, of which 6 went to another place or bonding and 17 gave electrons to the conduction band", "hydrogen_is": "H on metal", "hydrogen": [{"nearest_O_Å": 2.459, "its_metals": "In at 1.72 Å (4 O), In at 2.22 Å (5 O)", "Bader_charge_e": -0.35}], "from_the_chosen_site_Å": 3.31, "film's_change": {"furthest_move": "O by 1.54 Å", "move_over_0.5_Å": "15 O, 3 In and 1 Hf", "bonds_broken": "10 In–O and 4 Hf–O", "bonds_made": "12 In–O and 4 Hf–O"}, "atoms_within_3.5_Å_xyz": "H 0.00 0.00 0.00; In -0.77 0.78 -1.33; In -0.09 0.54 2.15; O 0.62 2.15 1.02; O -0.75 -1.47 1.95; O -2.52 -0.82 -0.73; O 1.89 -2.11 -0.16; O 0.69 -0.02 -2.76; O 1.91 -0.10 2.30; In 0.17 -3.05 0.46; O -0.88 3.05 -1.30; In 2.61 2.28 0.43", "H's_wavenumbers_cm⁻¹": [1758, 722, 552], "highest_filled_Kohn–Sham_level_with_over_8%_on_H,_where_near_or_over_the_valence_edge_eV": {"HISS": -3.21}, "formation_energy_eV": {"r²SCAN": 0.95, "HSE06": 0.83, "DD-PBE0": 0.54, "HISS": 0.39, "HSE06, relaxed": 0.78}, "of_which_the_images'_correction_in_r²SCAN_eV": 0.09, "a_lower_form_one_hop_away": {"hop": "from H on metal to a hydroxyl", "barrier_in_r²SCAN_eV": 0.51, "formation_energy_eV": {"r²SCAN": 0.69, "HSE06": 0.5, "DD-PBE0": 0.22, "HISS": 0.28, "HSE06, relaxed": 0.44}}}, {"charge": "−1", "searched_as": "a hydroxyl beside two trapped electrons", "starting_structures": "92, of which 49 gave electrons to the conduction band, 11 went to another place or bonding and 7 trapped their charge elsewhere in the film", "hydrogen_is": "a hydroxyl", "hydrogen": [{"nearest_O_Å": 0.972, "next_O_Å": 2.56, "between_those_O_Å": 3.41, "nearest_O's_metals": "In at 2.15 Å (6 O), In at 2.27 Å (6 O), In at 2.37 Å (6 O)", "Bader_charge_e": 0.55}], "trapped_electrons": {"of_the_highest_filled_level": "In with 4 O has 31% (and gains 0.89 e)"}, "from_the_chosen_site_Å": 2.83, "film's_change": {"furthest_move": "O by 1.52 Å", "move_over_0.5_Å": "15 O, 3 In and 1 Hf", "bonds_broken": "10 In–O and 4 Hf–O", "bonds_made": "12 In–O and 4 Hf–O"}, "atoms_within_3.5_Å_xyz": "H 0.00 0.00 0.00; O 0.38 -0.79 0.42; In -1.37 -1.88 1.07; O -0.67 1.14 -2.19; O 2.05 1.61 0.34; In 1.93 0.05 1.85; O -1.91 -1.83 -1.05; In 1.41 1.72 -1.78; In 1.96 -1.86 -0.99; In -2.12 1.92 -0.55; O 1.94 -0.18 -2.29; O 0.45 1.09 2.83; In -0.93 -1.02 -2.75; O -2.19 -0.24 2.47; O 0.41 -2.55 -2.18", "H's_wavenumbers_cm⁻¹": [3600, 907, 673], "trapped_electrons'_Kohn–Sham_level_eV": {"r²SCAN": -0.12, "HSE06": -0.53, "DD-PBE0": -1.13, "HISS": -0.87, "HSE06, relaxed": -0.76}, "formation_energy_eV": {"r²SCAN": 0.39, "HSE06": 0.19, "DD-PBE0": -0.09, "HISS": -0.08, "HSE06, relaxed": 0.14}, "of_which_the_images'_correction_in_r²SCAN_eV": 0.04, "relaxed_at_+1,_in_r²SCAN_at_the_lower_cutoff": {"over_the_form_given_at_+1_eV": 0.09, "film's_furthest_atom_from_its_first_place_Å": 1.52}}], "level_(+1/−1)_from_the_conduction_edge_eV": {"r²SCAN": 0.55, "HSE06": 0.43, "DD-PBE0": 0.14, "HISS": 0.15, "HSE06, relaxed": 0.38}, "that_level_with_each_form_at_−1_eV": {"searched as H⁻ on metal": {"r²SCAN": 0.83, "HSE06": 0.75, "DD-PBE0": 0.45, "HISS": 0.39, "HSE06, relaxed": 0.7}, "searched as a hydroxyl beside two trapped electrons": {"r²SCAN": 0.55, "HSE06": 0.43, "DD-PBE0": 0.14, "HISS": 0.15, "HSE06, relaxed": 0.38}}, "that_level_with_the_lower_forms_one_hop_away_eV": {"r²SCAN": 0.55, "HSE06": 0.43, "DD-PBE0": 0.14, "HISS": 0.15, "HSE06, relaxed": 0.38}, "stable_charge_at_the_conduction_edge,_before_any_hop": {"r²SCAN": "+1", "HSE06": "+1", "DD-PBE0": "+1", "HISS": "+1", "HSE06, relaxed": "+1"}, "those_methods_agree_on_it": true, "notes": ["In the first form at −1, the film doesn't go back once the defect is undone, but in r²SCAN stays 0.25 eV over where it began.", "In the second form at −1, in r²SCAN, the highest filled level lies over the conduction edge or within 0.3 eV of it, so in a larger cell the band may take its electrons.", "In the second form at −1, the film doesn't go back once the defect is undone, but in r²SCAN stays 0.25 eV over where it began."], "note_on_the_runs": "A run of rough relaxations has up to four, with the time of all and the steps of the longest.", "run_times": ["rough r²SCAN relaxations of a search, in our DFT code, 59 runs (155 to 156 atoms): 65 to 2,644 s each on 4 vCPUs (AMD EPYC, Intel Xeon).", "relaxations with a learned potential, and not DFT, 2 runs (156 atoms): 6 to 7 s each on one shared H100.", "r²SCAN relaxation and single point, in our DFT code, 6 runs (155 to 156 atoms): 257 to 375 s each on 8 vCPUs (AMD EPYC).", "single points in HSE06, DD-PBE0, HISS, with the search for lower states, in our DFT code, 4 runs (155 to 156 atoms): 43 to 99 s each on one H100.", "HSE06 relaxation and single point, in our DFT code, 4 runs (155 to 156 atoms): 24 to 47 s each on one H100.", "r²SCAN force constants by finite differences, in our DFT code, 3 runs (156 atoms): 255 to 665 s each on 8 vCPUs (AMD EPYC, Intel Xeon).", "the molecule H₂ in each method, in our DFT code (2 atoms): 69 s on one H200.", "single points in r²SCAN, HSE06, DD-PBE0, HISS, with the search for lower states, in our DFT code (155 atoms): 122 s on one H100.", "single points in HSE06, with the search for lower states, in our DFT code (155 atoms): 38 s on one H100."]}